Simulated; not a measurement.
{"formula": "HgMnCl6", "space_group": "R-3m", "property": "relaxed structure and formation energy", "method": {"name": "r²SCAN+U+rVV10 (U = 1.7 eV on Mn)", "program": "dft", "known_error": "On oxides and halides with a U in our tests, it missed measured formation enthalpies by 0.03 eV per atom and volumes by 2% on average. Its competing phases and elements may have used any of our builds. Put on one zero, their energies agreed within 0.13 meV per atom in nine of ten, but about one magnetic run in fifty ended in another state."}, "notes": ["A learned potential took the relaxation's first steps, and DFT finished it. No distortion of lower symmetry was looked for, except any that an order of spins or orbitals brings, so the crystal may be unstable against one.", "The values with spin–orbit coupling rest on a further run, with no atom moved and the spins started along c. All the others leave it out.", "The hull is built from a list of measured and predicted phases of these elements, in the same method. Most of those were relaxed by a learned potential and then loosely by DFT, which in a few left the potential's cell as it was.", "The energies of the metals with a U, and of O₂, F₂ and Cl₂, each have a shift that is fitted to measured formation enthalpies.", "The formation energy is relative to solid Hg, Mn's fitted energy and Cl₂'s fitted energy.", "Our list of phases has no other structure of this formula, so none was compared.", "Its gap is called direct or indirect in the zone of the magnetic cell, which is twice as large as the crystal's primitive cell and folds its bands.", "In our tests on five chlorides and bromides, the gap in r²SCAN with a U was up to 1.5 eV too narrow.", "r²SCAN+U+rVV10 can choose the wrong magnetic order, or give one to a crystal that really has none."], "structure": {"cell": {"a": 12.234, "c": 6.505}, "sites": [["Hg", "3a", 0, 0, 0], ["Mn", "3b", 0, 0, 0.5], ["Cl", "18h", 0.0883, 0.9117, 0.2937]], "relaxed_in": "r²SCAN+U+rVV10 (U = 1.7 eV on Mn)", "before_relaxation": {"source": "a calculated one from the Alexandria database", "space_group": "R-3m", "cell": {"a": 12.713, "c": 6.6}, "sites": [["Hg", "3a", 0, 0, 0], ["Mn", "3b", 0, 0, 0.5], ["Cl", "18h", 0.0849, 0.9151, 0.2973]]}}, "values": {"formation_energy_eV_per_atom": -0.77, "energy_above_hull_meV_per_atom": 145, "band_gap_eV": 0.99, "gap_is_direct": false, "least_direct_gap_eV": 1.02, "density_g_per_cm3": 2.77, "volume_Å3_per_atom": 35.13, "magnetic_order": "antiferromagnetic", "kind_of_order_is_decided_in_this_method": true, "net_moment_μB_per_formula_unit": 0.0, "formation_energy_with_spin_orbit_eV_per_atom": -0.766, "band_gap_with_spin_orbit_eV": 0.97, "dimensions_of_bonding": 1, "is_polar": false, "nearest_neighbours_Å": {"Mn–Cl": 2.3, "Hg–Cl": 2.67}, "neighbours": {"Hg": "6 Cl at 2.67 Å", "Mn": "6 Cl at 2.30 Å [MnCl₆ octahedron]", "Cl": "1 Mn at 2.30 Å and 1 Hg at 2.67 Å (Mn–Cl–Hg 81°)"}, "shortest_distances_of_other_pairs_Å": {"Hg–Mn": 3.25}, "lowest_mixture_of_other_formulas": [{"formula": "MnCl3", "space_group": "P-1", "share_of_atoms": 0.5, "formation_energy_eV_per_atom": -1.253, "structure_is_by_analogy": true}, {"formula": "HgCl2", "space_group": "Pnma", "share_of_atoms": 0.375, "formation_energy_eV_per_atom": -0.77, "structure_is_from": "the Materials Project"}, {"formula": "Cl2", "share_of_atoms": 0.125}], "energy_above_that_mixture_meV_per_atom": 145}, "notes_on_the_results": {"notes": ["Through its 6 Cl, Hg shares faces with 2 Mn. Through its 6 Cl, Mn shares faces with 2 Hg.", "The strongest bonds, judged by their lengths, form chains, and the shortest contact between those is Cl–Cl at 3.36 Å.", "Occupations of the d shells' natural orbitals, out of 1 for each spin, with U = 1.7 eV on Mn: Mn, majority 1.00 × 3, 0.65 × 2 and minority 0.32 × 2, 0.09 × 2, 0.07."]}, "run_times": {"relaxation_and_ground_state": ["The learned potential PET-OMat, first guess at the structure, which DFT may not use (8 atoms): 9 s on 4 vCPUs (AMD EPYC).", "r²SCAN+U+rVV10 single point, 4 runs (8 atoms, spin-polarised): from 15 s (32 k-points) to 20 s (128 k-points, light settings) on 4 vCPUs (Intel Xeon), summing to 69 s.", "r²SCAN+U+rVV10 single point, 4 runs (spin-polarised): from 10 s (8 atoms, 6×6×6 k-mesh) to 22 s (16 atoms, 64 k-points, light settings) on 16 vCPUs (Intel Xeon), summing to 53 s.", "r²SCAN+U+rVV10 relaxation (8 atoms, 32 k-points, spin-polarised, 7 steps): 30 s on 4 vCPUs (Intel Xeon).", "r²SCAN+U+rVV10 relaxation, 4 runs (spin-polarised, 2 steps): from 10 s (8 atoms, 135 k-points) to 26 s (16 atoms, 108 k-points) on 16 vCPUs (Intel Xeon), summing to 58 s.", "r²SCAN+U+rVV10 single point with band energies, 4 runs (16 atoms, spin-polarised): from 19 s (24 k-points, bands at 9 k-points) to 43 s (108 k-points, bands at 89 k-points) on 16 vCPUs (Intel Xeon), summing to 2.2 min.", "r²SCAN+U+rVV10+SOC single point with band energies (16 atoms, 24 k-points, bands at 9 k-points): 59 s on 16 vCPUs (Intel Xeon).", "Together these used 88 vCPU-minutes."]}}